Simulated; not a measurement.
{"material": "P4/mbm Nb₃Si₂(100) on Fm-3m HfN(100)", "family": "joints between two conductors", "design": {"substrate": "HfN", "film": "Nb3Si2", "fit": 1}, "method": "One abrupt interface between two stoichiometric slabs in vacuum, at 0 K, with the film strained to the substrate. Indices are on the axes of each space group's standard setting. Each crystal was relaxed beforehand in r²SCAN+rVV10 in VASP. The learned potential PET-MAD ranked its faces and endings, and with D3 chose the arrangement, and but for magnetic metals and some other magnets set the film's thinning and inner displacements and each slab's far face, which DFT holds as they are. r²SCAN+rVV10 in our DFT code (PAW, 480 eV, dipole correction) relaxed up to 6 Å on each side of the interface, and the same atoms of each slab alone, for up to three pairs of endings. The values are those of the pair with the highest work of separation less the cost of its two cuts, which is the potential's less what the bare slabs gain in DFT.", "check_against_measurements": {"summary": "The works were compared with published values for 30 pairs. The 6 pairs of solid elements, whose values rest on estimated surface energies, were 0.27 J/m² off (root mean square), but the 24 of a metal on a carbide, nitride or boride, mostly measured as liquid drops and then raised by 28% (the median by which the solid metals' calculated surface energies exceed their liquids' measured surface tensions), were 1.3 J/m² too high on average, and their differences hardly beat predicting none (1.15 against 1.26 J/m²). The work functions of 41 faces, nearly all of elements, were 0.31 eV off, and 0.11 eV too low on average. Works between other compounds, and the distance, are unchecked. About a fifth of the library was added after this comparison: most of its magnets, ordered alloys and semimetals, every crystal of over 24 atoms, and those with Pr, Nd or a noble gas.", "properties": {"work of separation": {"bar": "missed, with an error in a change of 1.18 J/m², against a bar of 0.45 and 1.44 for predicting no change", "least_change_taken_as_resolved": "1.45 J/m²"}, "contact potential": {"bar": "missed, with an error in a change of 0.41 eV, against a bar of 0.30 and 0.82 for predicting no change", "least_change_taken_as_resolved": "0.45 eV"}}}, "warnings": ["Nothing tests how far the two crystals would react in time, or whether this interface could be grown. Other faces, endings or oxygen contents can give very different values."], "substrate": {"formula": "HfN", "space_group": "Fm-3m", "lattice_lengths_A": [4.514, 4.514, 4.514], "face": "(100)", "cells_in_the_ending": 1, "outer_planes_before_relaxing": "HfN, HfN at 2.3 Å", "on_the_relaxed_bare_face": "each element's outermost atom lies at a depth of 0.0 Å for N and 0.2 Å for Hf", "bare_work_function_eV": 2.15}, "film": {"formula": "Nb3Si2", "space_group": "P4/mbm", "lattice_lengths_A": [6.72, 6.72, 3.497], "face": "(100)", "cells_in_the_ending": 1, "outer_planes_before_relaxing": "Nb, NbSi at 1.0 Å, NbSi at 2.4 Å", "on_the_relaxed_bare_face": "each element's outermost atom lies at a depth of 0.0 Å for Nb and 0.5 Å for Si", "note": "The lattice lengths are the unstrained crystal's, and the bare levels the strained film's.", "bare_work_function_eV": 3.42}, "fit": "4 cells of Nb₃Si₂(100) on 9 of HfN(100), with [012] along [011], in 91.7 Å² and 188 atoms; the film is strained by +0.8% and −3.2% in the plane and +1.0% along its normal", "values": {"work_of_separation_J_per_m2": 2.73, "shortest_distance_across_A": 2.22, "contact_potential_eV": 1.27}, "standard_errors": {}, "definitions": {"work_of_separation_J_per_m2": "The energy to part the interface into two relaxed slabs, with the film still strained.", "shortest_distance_across_A": "The shortest distance between an atom of the substrate and one of the film.", "contact_potential_eV": "The film's work function less the substrate's, on the bare faces that join."}, "search": ["the learned potential PET-MAD, with D3's dispersion, relaxed 30 placings of 3 pairs of endings, and has a work of separation of 2.55 J/m² for this one", "HfN ends, before relaxing and in one cell of its face, in HfN, HfN at 2.3 Å", "Nb₃Si₂ ends, before relaxing and in one cell of its face, in Nb, NbSi at 1.0 Å, NbSi at 2.4 Å"], "other_endings": ["in the same DFT with Nb₃Si₂ ending in NbSi, Nb at 1.2 Å, NbSi at 2.2 Å, which ranks 0.36 J/m² behind: contact potential +2.21 eV and work of separation 2.53 J/m², with a bare work function of 4.36 eV for Nb₃Si₂ and Nb–N nearest across (its joined cell's furthest atom, of Nb, moved 0.58 Å)", "in the same DFT with Nb₃Si₂ ending in NbSi, NbSi at 1.5 Å, Nb at 2.5 Å, which ranks 0.63 J/m² behind: contact potential +2.22 eV and work of separation 2.11 J/m², with a bare work function of 4.37 eV for Nb₃Si₂ and Si–N nearest across (its joined cell's furthest atom, of Hf, moved 0.74 Å)"], "bonding": "shortest distance across 2.22 Å (Nb–N, the film's atom first); contacts within 1.17 times their covalent radii and 0.7 Å of both atoms' shortest: Nb–N 4.4 per nm² at 2.22–2.46 Å, Nb–Hf 10.9 per nm² at 2.63–3.64 Å, Si–Hf 8.7 per nm² at 2.81–3.30 Å", "structure": {"cell_A": [[9.576, 0.0, 0.0], [0.0, 9.576, 0.0], [0.0, 0.0, 40.32]], "symbols": "Hf N Hf N Hf N Hf N Hf N Hf N Hf N Hf N Hf N Hf N Hf N Hf N Hf N Hf N Hf N Hf N Hf N Hf N Hf N Hf N Hf N Hf N Hf N Hf N Hf N Hf N Hf N Hf N Hf N Hf N Hf N Hf N Hf N Hf N Hf N Hf N Hf N Hf N Hf N Hf N Hf N Hf N Hf N Hf N Hf N Hf N Hf N Hf N Hf N Hf N Hf N Hf N Hf N Hf N Si Nb Nb Si Nb Si Nb Nb Si Nb Si Nb Nb Si Nb Si Nb Nb Si Nb Si Nb Nb Si Nb Si Nb Nb Si Nb Si Nb Nb Si Nb Si Nb Nb Si Nb Si Nb Nb Si Nb Si Nb Nb Si Nb Si Nb Nb Si Nb Si Nb Nb Si Nb Si Nb Nb Si Nb Si Nb Nb Si Nb Si Nb Nb Si Nb Si Nb Nb Si Nb", "substrate_atoms": 108, "positions_from_the_learned_potential_A": [[1.6, 1.6, 7.28], [0.01, 9.58, 7.07], [0.0, 9.57, 9.43], [1.6, 1.6, 9.41], [1.6, 1.6, 11.69], [0.0, 0.0, 11.69], [0.0, 9.57, 13.95], [1.6, 1.6, 13.94], [1.59, 1.57, 16.2], [0.0, 9.58, 16.25], [9.55, 0.03, 18.49], [1.57, 1.58, 18.41], [1.6, 4.79, 7.28], [0.01, 3.19, 7.07], [0.0, 3.19, 9.43], [1.6, 4.79, 9.41], [1.6, 4.79, 11.69], [0.0, 3.19, 11.69], [9.57, 3.2, 13.93], [1.6, 4.79, 13.93], [1.6, 4.82, 16.2], [0.01, 3.19, 16.22], [9.51, 3.23, 18.47], [1.57, 4.76, 18.36], [1.6, 7.98, 7.28], [0.01, 6.38, 7.07], [0.0, 6.38, 9.43], [1.6, 7.98, 9.41], [1.6, 7.98, 11.69], [0.0, 6.38, 11.69], [0.01, 6.39, 13.94], [1.6, 7.98, 13.97], [1.61, 7.96, 16.25], [0.01, 6.39, 16.29], [0.05, 6.35, 18.69], [1.61, 7.97, 18.54], [4.79, 1.6, 7.28], [3.2, 9.58, 7.07], [3.19, 9.57, 9.43], [4.79, 1.6, 9.41], [4.79, 1.6, 11.69], [3.19, 0.0, 11.69], [3.19, 9.57, 13.94], [4.78, 1.6, 13.92], [4.81, 1.6, 16.17], [3.19, 9.57, 16.29], [3.23, 9.52, 18.69], [4.81, 1.59, 18.33], [4.79, 4.79, 7.28], [3.2, 3.19, 7.07], [3.19, 3.19, 9.43], [4.79, 4.79, 9.41], [4.79, 4.79, 11.69], [3.19, 3.19, 11.69], [3.19, 3.2, 13.94], [4.79, 4.79, 13.98], [4.79, 4.79, 16.26], [3.19, 3.2, 16.21], [3.18, 3.06, 18.39], [4.8, 4.78, 18.67], [4.79, 7.98, 7.28], [3.2, 6.38, 7.07], [3.19, 6.38, 9.43], [4.79, 7.98, 9.41], [4.79, 7.98, 11.69], [3.19, 6.38, 11.69], [3.19, 6.39, 13.94], [4.79, 7.98, 13.93], [4.75, 7.97, 16.2], [3.2, 6.38, 16.32], [3.18, 6.4, 18.88], [4.81, 8.01, 18.36], [7.98, 1.6, 7.28], [6.39, 9.58, 7.07], [6.39, 9.57, 9.43], [7.98, 1.6, 9.41], [7.98, 1.6, 11.69], [6.38, 0.0, 11.69], [6.38, 0.0, 13.93], [7.98, 1.6, 13.91], [7.95, 1.63, 16.16], [6.39, 9.57, 16.22], [6.35, 0.07, 18.48], [7.93, 1.64, 18.3], [7.98, 4.79, 7.28], [6.39, 3.19, 7.07], [6.39, 3.19, 9.43], [7.98, 4.79, 9.41], [7.98, 4.79, 11.69], [6.38, 3.19, 11.69], [6.38, 3.2, 13.91], [7.98, 4.79, 13.92], [7.98, 4.77, 16.17], [6.37, 3.21, 16.21], [6.4, 3.18, 18.95], [7.98, 4.76, 18.33], [7.98, 7.98, 7.28], [6.39, 6.38, 7.07], [6.39, 6.38, 9.43], [7.98, 7.98, 9.41], [7.98, 7.98, 11.69], [6.38, 6.38, 11.69], [6.38, 6.38, 13.94], [7.98, 7.98, 13.94], [8.01, 7.98, 16.2], [6.38, 6.38, 16.21], [6.52, 6.4, 18.39], [7.99, 8.01, 18.41], [2.84, 9.14, 33.25], [2.95, 6.64, 32.66], [0.72, 8.87, 31.77], [5.28, 6.7, 31.61], [3.47, 8.51, 30.65], [1.67, 0.74, 29.82], [3.86, 5.73, 29.46], [1.44, 8.15, 28.43], [4.07, 7.92, 28.15], [1.08, 1.33, 27.28], [2.87, 9.1, 26.42], [3.1, 6.48, 26.12], [0.7, 8.88, 25.11], [5.25, 6.73, 24.79], [3.42, 8.51, 23.86], [1.62, 0.59, 22.97], [3.76, 5.81, 22.84], [1.37, 8.21, 20.98], [4.0, 8.01, 21.21], [1.36, 1.6, 20.59], [0.45, 6.74, 33.25], [0.56, 4.24, 32.66], [7.9, 6.47, 31.77], [2.89, 4.31, 31.61], [1.08, 6.12, 30.65], [8.85, 7.92, 29.82], [1.47, 3.34, 29.46], [8.62, 5.75, 28.43], [1.68, 5.52, 28.15], [8.26, 8.51, 27.28], [0.48, 6.7, 26.42], [0.7, 4.09, 26.12], [7.89, 6.5, 25.07], [2.85, 4.33, 24.79], [1.07, 6.15, 23.86], [8.99, 7.95, 22.97], [1.45, 3.41, 22.76], [8.61, 5.72, 21.78], [1.57, 5.58, 21.22], [7.99, 8.22, 20.59], [7.63, 4.35, 33.25], [7.74, 1.85, 32.66], [5.51, 4.08, 31.77], [0.49, 1.91, 31.61], [8.26, 3.72, 30.65], [6.46, 5.53, 29.82], [8.65, 0.94, 29.46], [6.23, 3.36, 28.43], [8.86, 3.13, 28.15], [5.87, 6.11, 27.28], [7.66, 4.31, 26.42], [7.89, 1.7, 26.12], [5.47, 4.11, 25.13], [0.49, 1.91, 24.73], [8.3, 3.71, 23.89], [6.48, 5.51, 23.15], [8.63, 0.95, 22.73], [6.31, 3.27, 21.95], [8.82, 3.05, 21.18], [5.56, 5.91, 20.8], [5.24, 1.96, 33.25], [5.35, 9.03, 32.66], [3.12, 1.68, 31.77], [7.68, 9.09, 31.61], [5.87, 1.33, 30.65], [4.06, 3.13, 29.82], [6.26, 8.12, 29.46], [3.83, 0.96, 28.43], [6.47, 0.73, 28.15], [3.47, 3.72, 27.28], [5.26, 1.91, 26.42], [5.49, 8.88, 26.12], [3.08, 1.69, 25.07], [7.67, 9.09, 24.73], [5.87, 1.28, 23.89], [4.06, 3.1, 23.15], [6.17, 8.12, 22.76], [3.87, 0.96, 21.78], [6.53, 0.76, 21.18], [3.66, 4.02, 20.8]], "relaxed_positions_A": [[1.6, 1.6, 7.28], [0.01, 9.58, 7.07], [0.0, 9.57, 9.43], [1.6, 1.6, 9.41], [1.6, 1.6, 11.69], [0.0, 0.0, 11.69], [0.01, 9.56, 13.95], [1.6, 1.6, 13.92], [1.59, 1.56, 16.21], [-0.0, 9.58, 16.25], [9.59, -0.02, 18.51], [1.58, 1.58, 18.41], [1.6, 4.79, 7.28], [0.01, 3.19, 7.07], [0.0, 3.19, 9.43], [1.6, 4.79, 9.41], [1.6, 4.79, 11.69], [0.0, 3.19, 11.69], [9.55, 3.2, 13.95], [1.6, 4.77, 13.92], [1.61, 4.84, 16.19], [0.03, 3.18, 16.23], [9.51, 3.22, 18.48], [1.54, 4.77, 18.34], [1.6, 7.98, 7.28], [0.01, 6.38, 7.07], [0.0, 6.38, 9.43], [1.6, 7.98, 9.41], [1.6, 7.98, 11.69], [0.0, 6.38, 11.69], [0.03, 6.38, 13.94], [1.58, 7.99, 13.91], [1.63, 7.94, 16.17], [-0.01, 6.38, 16.28], [0.08, 6.38, 18.69], [1.62, 7.96, 18.41], [4.79, 1.6, 7.28], [3.2, 9.58, 7.07], [3.19, 9.57, 9.43], [4.79, 1.6, 9.41], [4.79, 1.6, 11.69], [3.19, 0.0, 11.69], [3.19, 9.54, 13.94], [4.77, 1.6, 13.9], [4.83, 1.59, 16.16], [3.19, 9.59, 16.28], [3.19, 9.49, 18.69], [4.82, 1.59, 18.33], [4.79, 4.79, 7.28], [3.2, 3.19, 7.07], [3.19, 3.19, 9.43], [4.79, 4.79, 9.41], [4.79, 4.79, 11.69], [3.19, 3.19, 11.69], [3.21, 3.19, 13.96], [4.79, 4.79, 13.94], [4.79, 4.78, 16.21], [3.18, 3.2, 16.21], [3.17, 3.06, 18.4], [4.79, 4.78, 18.7], [4.79, 7.98, 7.28], [3.2, 6.38, 7.07], [3.19, 6.38, 9.43], [4.79, 7.98, 9.41], [4.79, 7.98, 11.69], [3.19, 6.38, 11.69], [3.17, 6.41, 13.94], [4.81, 7.97, 13.92], [4.74, 7.97, 16.19], [3.22, 6.36, 16.3], [3.18, 6.4, 18.91], [4.81, 8.03, 18.34], [7.98, 1.6, 7.28], [6.39, 9.58, 7.07], [6.39, 9.57, 9.43], [7.98, 1.6, 9.41], [7.98, 1.6, 11.69], [6.38, 0.0, 11.69], [6.38, 0.03, 13.95], [8.0, 1.58, 13.9], [7.94, 1.64, 16.16], [6.39, 9.55, 16.23], [6.36, 0.07, 18.48], [7.94, 1.63, 18.32], [7.98, 4.79, 7.28], [6.39, 3.19, 7.07], [6.39, 3.19, 9.43], [7.98, 4.79, 9.41], [7.98, 4.79, 11.69], [6.38, 3.19, 11.69], [6.4, 3.18, 13.92], [7.97, 4.81, 13.9], [7.98, 4.75, 16.16], [6.36, 3.21, 16.23], [6.39, 3.18, 18.96], [7.98, 4.76, 18.33], [7.98, 7.98, 7.28], [6.39, 6.38, 7.07], [6.39, 6.38, 9.43], [7.98, 7.98, 9.41], [7.98, 7.98, 11.69], [6.38, 6.38, 11.69], [6.38, 6.37, 13.96], [7.98, 7.97, 13.92], [8.02, 7.98, 16.21], [6.38, 6.39, 16.21], [6.51, 6.4, 18.4], [7.99, 8.0, 18.41], [2.83, 9.15, 33.32], [2.94, 6.65, 32.74], [0.71, 8.88, 31.84], [5.27, 6.71, 31.69], [3.46, 8.52, 30.73], [1.65, 0.75, 29.9], [3.85, 5.74, 29.54], [1.43, 8.16, 28.5], [4.06, 7.93, 28.22], [1.06, 1.34, 27.36], [2.86, 9.11, 26.5], [3.08, 6.49, 26.19], [0.7, 8.87, 25.09], [5.24, 6.75, 24.85], [3.42, 8.52, 23.89], [1.67, 0.73, 23.07], [3.8, 5.78, 22.9], [1.32, 8.26, 21.56], [3.98, 7.96, 21.22], [1.39, 1.57, 20.61], [0.44, 6.75, 33.32], [0.54, 4.25, 32.74], [7.89, 6.48, 31.84], [2.87, 4.32, 31.69], [1.06, 6.13, 30.73], [8.84, 7.93, 29.9], [1.45, 3.35, 29.54], [8.61, 5.76, 28.5], [1.67, 5.53, 28.22], [8.25, 8.52, 27.36], [0.46, 6.71, 26.5], [0.69, 4.1, 26.19], [7.87, 6.51, 25.15], [2.83, 4.34, 24.85], [1.06, 6.15, 23.89], [8.84, 7.9, 23.07], [1.43, 3.42, 22.83], [8.6, 5.7, 21.81], [1.62, 5.59, 21.22], [8.0, 8.18, 20.61], [7.62, 4.36, 33.32], [7.73, 1.86, 32.74], [5.5, 4.09, 31.84], [0.48, 1.92, 31.69], [8.25, 3.73, 30.73], [6.44, 5.54, 29.9], [8.64, 0.95, 29.54], [6.21, 3.37, 28.5], [8.85, 3.14, 28.22], [5.85, 6.12, 27.36], [7.64, 4.32, 26.5], [7.87, 1.71, 26.19], [5.46, 4.12, 25.17], [0.46, 1.93, 24.81], [8.29, 3.72, 23.93], [6.47, 5.53, 23.19], [8.62, 0.96, 22.83], [6.3, 3.28, 22.0], [8.82, 3.04, 21.2], [5.55, 5.85, 20.78], [5.22, 1.97, 33.32], [5.33, 9.04, 32.74], [3.1, 1.69, 31.84], [7.66, 9.1, 31.69], [5.85, 1.34, 30.73], [4.05, 3.14, 29.9], [6.24, 8.13, 29.54], [3.82, 0.98, 28.5], [6.45, 0.74, 28.22], [3.46, 3.73, 27.36], [5.25, 1.93, 26.5], [5.48, 8.89, 26.19], [3.07, 1.7, 25.15], [7.65, 9.12, 24.81], [5.86, 1.29, 23.93], [4.04, 3.11, 23.19], [6.16, 8.14, 22.83], [3.88, 0.97, 21.81], [6.54, 0.76, 21.2], [3.73, 4.03, 20.78]], "largest_force_eV_per_A": 0.05}, "run_times": ["structure search with the learned potential PET-MAD and D3 (188 atoms): 328 s on 16 vCPUs (AMD EPYC).", "r²SCAN+rVV10 relaxation of a slab in our DFT code, 7 runs (80 to 188 atoms): 57 to 1,233 s each on 16 vCPUs (AMD EPYC, Intel Xeon).", "r²SCAN+rVV10 single point of a slab in our DFT code, 3 runs (188 atoms): 497 to 722 s each on 60 vCPUs (Intel Xeon).", "r²SCAN+rVV10 single point of a slab in our DFT code, 4 runs (80 to 108 atoms): 39 to 245 s each on 16 vCPUs (AMD EPYC, Intel Xeon)."]}